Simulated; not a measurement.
{"formula": "TiW2Ir9", "space_group": "P4/mmm", "property": "electric field gradients and quadrupole couplings", "method": {"name": "r²SCAN", "program": "dft", "known_error": "These runs use's own PAW data, which differ from the ground state's."}, "notes": ["The gradients are for atoms at rest. Vzz is the tensor's principal value of largest size. A coupling is the size of eQVzz/h, for the isotope's tabulated quadrupole moment Q (Stone, IAEA, INDC(NDS)-0833, 2021). A site's number counts its element's sites in the structure's order.", "Spin–orbit coupling is left out, which can move the gradients at and beside W and Ir. In our tests it moved some heavy elements' by next to nothing, and Bi's in Bi₂Se₃ by over half."], "caution": "Some of these results are doubtful; see the notes after them.", "values": {"sites": {"Ti": {"Vzz_1e21_V_per_m2": 0.47, "asymmetry": 0.0, "isotope": "49Ti", "quadrupole_coupling_size_MHz": 2.8, "highest_NQR_line_MHz": 0.6}, "W": {"Vzz_1e21_V_per_m2": null}, "Ir1": {"Vzz_1e21_V_per_m2": -3.93, "asymmetry": 0.0, "Vzz_axis": "along c", "isotope": "191Ir", "quadrupole_coupling_size_MHz": 77.6, "highest_NQR_line_MHz": 38.8}, "Ir2": {"Vzz_1e21_V_per_m2": 1.03, "asymmetry": 0.43, "Vzz_axis": "at right angles to c", "isotope": "191Ir", "quadrupole_coupling_size_MHz": 20.4, "highest_NQR_line_MHz": 10.5}, "Ir3": {"Vzz_1e21_V_per_m2": 0.36, "asymmetry": 0.0, "Vzz_axis": "along c", "isotope": "191Ir", "quadrupole_coupling_size_MHz": 7.14, "highest_NQR_line_MHz": 3.57}, "Ir4": {"Vzz_1e21_V_per_m2": -1.36, "asymmetry": 0.46, "Vzz_axis": "at right angles to c", "isotope": "191Ir", "quadrupole_coupling_size_MHz": 26.9, "highest_NQR_line_MHz": 13.9}}}, "structure": {"cell": {"a": 3.864, "c": 11.597}, "sites": [["Ti", "1a", 0, 0, 0], ["W", "2g", 0, 0, 0.3293], ["Ir", "1c", 0.5, 0.5, 0], ["Ir", "2e", 0, 0.5, 0.5], ["Ir", "2h", 0.5, 0.5, 0.3345], ["Ir", "4i", 0, 0.5, 0.1692]], "relaxed_in": "r²SCAN", "starting_structure": "a calculated one from the Alexandria database"}, "ground_state": {"method": "r²SCAN", "program": "dft", "energy_above_hull_meV_per_atom": 19, "magnetic_order": "none"}, "notes_on_the_results": {"notes": ["In 10²¹ V/m², Vzz comes out as −0.13 (asymmetry 0.00) at W. That isn't given as a value, since it changes much with the k-points.", "At Ir3, a coarser mesh of k-points changes the gradient by 8%.", "At Ir4, a coarser mesh of k-points changes the gradient by 8%.", "By Löwdin's projections in the DFT code, Ir1's d orbitals hold 7.93 electrons, and dxy + dx²−y² − (dxz + dyz)/2 − dz² is +0.08, with z along the axis of Vzz; Ir2's d orbitals hold 7.89 electrons, and dxy + dx²−y² − (dxz + dyz)/2 − dz² is −0.01, with z along the axis of Vzz; Ir4's d orbitals hold 7.89 electrons, and dxy + dx²−y² − (dxz + dyz)/2 − dz² is +0.02, with z along the axis of Vzz. These counts move charge from anions to cations, so they compare only between sites with like neighbours, and to about 0.03 electron. A positive imbalance makes Vzz more positive, but uneven p orbitals, which aren't counted, often outweigh it.", "The gradient at Ir1, Ir2, Ir3 and Ir4 is less sure than the known error says.", "At Ti, a coarser mesh of k-points may change the gradient by up to a quarter, or by 0.04 × 10²¹ V/m² where it is small."]}, "run_times": {"this_property": ["r²SCAN single point with electric field gradients (12 atoms, 1,152 k-points): 46 s on 4 vCPUs (Intel Xeon).", "r²SCAN single point with electric field gradients on a coarser k-mesh as a check (12 atoms, 486 k-points): 44 s on 4 vCPUs (Intel Xeon).", "r²SCAN single point (12 atoms, 486 k-points): 53 s on 4 vCPUs (Intel Xeon).", "Together these used 9.5 vCPU-minutes."]}}